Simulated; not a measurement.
{"formula": "Ba2W2N5", "space_group": "C2/m", "property": "relaxed structure and formation energy", "method": {"name": "r²SCAN", "program": "our DFT code", "known_error": "On compounds other than oxides and halides in our tests, it missed measured formation enthalpies by 0.06 eV per atom and volumes by 1.6% on average. Its competing phases and elements may have used one too. Put on one zero, their energies agreed within 0.13 meV per atom in nine of ten, but about one magnetic run in fifty ended in another state."}, "notes": ["A learned potential took the relaxation's first steps, and DFT finished it. No distortion of lower symmetry was looked for, except any that an order of spins or orbitals brings, so the crystal may be unstable against one.", "The values with spin–orbit coupling rest on a further run, with no atom moved. All the others leave it out. In our tests on six compounds, our DFT code and VASP differed by 0.01 eV per atom on average in the coupling's effect on the formation energy.", "The hull is built from a list of measured and predicted phases of these elements, in the same method. Most of those were relaxed by a learned potential and then loosely by DFT, which in a few left the potential's cell as it was.", "In our tests the cohesive energies of 22 transition metals missed by 0.4 eV per atom on average, and a compound carries its elements' errors in proportion.", "The states at the Fermi level are averaged over about 0.1 eV.", "A label such as N1 counts that element's sites, in the structure's order.", "The formation energy is relative to bcc Ba, bcc W and N₂ molecules.", "Our list of phases has no other structure of this formula, so none was compared."], "structure": {"cell": {"a": 11.655, "b": 3.967, "c": 6.672, "beta": 100.43}, "sites": [["Ba", "4i", 0.4112, 0, 0.6791], ["W", "4i", 0.1486, 0, 0.9007], ["N", "2a", 0, 0, 0], ["N", "4i", 0.1231, 0, 0.6292], ["N", "4i", 0.3235, 0, 0.0252]], "relaxed_in": "r²SCAN", "before_relaxation": {"source": "a calculated one from the Alexandria database", "space_group": "C2/m", "cell": {"a": 11.769, "b": 3.996, "c": 6.747, "beta": 100.39}, "sites": [["Ba", "4i", 0.4106, 0, 0.6802], ["W", "4i", 0.1484, 0, 0.9003], ["N", "2a", 0, 0, 0], ["N", "4i", 0.1229, 0, 0.6286], ["N", "4i", 0.3231, 0, 0.0258]]}}, "values": {"formation_energy_eV_per_atom": -0.921, "energy_above_hull_meV_per_atom": 0, "cohesive_energy_eV_per_atom": 5.8, "band_gap_eV": 0.0, "states_at_fermi_level_per_eV_per_atom": 0.12, "unenhanced_sommerfeld_coefficient_mJ_per_K2_per_mol_of_atoms": 0.28, "density_g_per_cm3": 7.8, "volume_Å3_per_atom": 16.85, "magnetic_order": "none", "formation_energy_with_spin_orbit_eV_per_atom": -0.909, "band_gap_with_spin_orbit_eV": 0.0, "states_at_fermi_level_with_spin_orbit_per_eV_per_atom": 0.12, "dimensions_of_bonding": 3, "is_polar": false, "nearest_neighbours_Å": {"W–N": 1.78, "Ba–N": 2.69}, "neighbours": {"Ba": "9 N at 2.69 to 3.35 Å", "W": "5 N (1 at 1.78, 1 at 1.96 and 3 at 2.06 Å) and 2 W at 3.18 Å [WN₅ square pyramid]", "N1": "2 W at 1.96 Å (180° apart) and 4 Ba at 2.96 Å", "N2": "1 W at 1.78 Å and 5 Ba (2 at 2.83, 2 at 3.23 and 1 at 3.31 Å)", "N3": "3 W at 2.06 Å and 1 Ba at 2.69 Å"}, "shortest_distances_of_other_pairs_Å": {"Ba–Ba": 3.43, "Ba–W": 3.51}, "lowest_mixture_of_other_formulas": [{"formula": "Ba3WN4", "space_group": "Pbca", "share_of_atoms": 0.593, "formation_energy_eV_per_atom": -1.139, "structure_is_from": "the Materials Project"}, {"formula": "W2N3", "space_group": "Cm", "share_of_atoms": 0.37, "formation_energy_eV_per_atom": -0.562, "structure_is_from": "the Materials Project"}, {"formula": "N2", "space_group": "Pa-3", "share_of_atoms": 0.037, "formation_energy_eV_per_atom": -0.016, "structure_is_from": "the Materials Project"}], "energy_above_that_mixture_meV_per_atom": -37}, "notes_on_the_results": {"notes": ["Through its 9 N, Ba shares faces with 4 Ba and 2 W, edges with 4 Ba and 3 W, and corners with 6 Ba and 3 W. Through its 5 N, W shares faces with 2 Ba, edges with 3 Ba and 2 W, and corners with 3 Ba and 3 W (W–N–W 150 to 180°).", "The relaxed crystal is itself among the listed phases, one from Alexandria.", "No lower state came from starting with parallel spins."]}, "run_times": {"relaxation_and_ground_state": ["The learned potential PET-MAD, first guess at the structure, which DFT may not use (9 atoms): 14 s on 4 vCPUs (Intel Xeon).", "Our DFT code, r²SCAN single point (9 atoms, 72 k-points, spin-polarised): 4 s on 16 vCPUs (AMD EPYC).", "Our DFT code, r²SCAN single point, 4 runs (9 atoms): from 4 s (216 k-points, light settings) to 23 s (648 k-points) on 4 vCPUs, summing to 51 s.", "Our DFT code, r²SCAN relaxation (9 atoms, 288 k-points, 6 steps): 11 s on 4 vCPUs (AMD EPYC 9R45).", "Our DFT code, r²SCAN single point with band energies (9 atoms, 300 k-points, bands at 414 k-points): 11 s on 16 vCPUs (AMD EPYC).", "Our DFT code, r²SCAN single point with density of states (9 atoms, 128 k-points, 1,024-point k-mesh for the density of states): 8 s on 16 vCPUs (AMD EPYC).", "Our DFT code, r²SCAN+SOC single point with density of states (9 atoms, 128 k-points, 1,024-point k-mesh for the density of states): 24 s on 16 vCPUs (AMD EPYC).", "Together these used 18 vCPU-minutes."]}}